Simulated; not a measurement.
{"formula": "Cs3Cr2I9", "space_group": "P6_3/mmc", "property": "magnetic ordering temperature, exchange couplings and magnons", "method": {"name": "r²SCAN+U+rVV10 (U = 1 eV on Cr) fit to collinear orders' energies, with a classical Monte Carlo", "program": "The DFT code and UppASD 6.0.2", "known_error": "On oxides and fluorides with a U it was mostly too low, and came within a quarter of the measured ordering temperature for 7 of 9 in our first test but only 1 of 11 in a second, where it gave 0.1 to 2 times the measured one, and it was far too high for a ferromagnetic iodide."}, "notes": ["These values belong to the calculated collinear order, which may well not be the real one, and another order would have others.", "The couplings are from the energies of collinear orders, with the relaxed crystal held. 7 runs were made, in cells of up to 56 atoms. The k-meshes have 6 to 18 points.", "The Curie–Weiss temperature is much rougher than an ordering temperature, and can have the wrong sign where couplings compete.", "With the same couplings, quantum spins S would have mean-field and Curie–Weiss temperatures (S + 1)/S times as large as these classical ones.", "With a U the couplings and magnons may still be too strong. Classical spins order too low, which can hide that in the temperature.", "The values leave out spin–orbit coupling.", "The remaining notes are on the crystal's structure and ground state.", "In our tests on five chlorides and bromides, the gap in r²SCAN with a U was up to 1.5 eV too narrow.", "With spin–orbit coupling a gap in r²SCAN+U+rVV10 is usually too narrow, so it needn't be nearer the real one than the gap without.", "r²SCAN+U+rVV10 can choose the wrong magnetic order, or give one to a crystal that really has none."], "caution": "Some of these results are doubtful; see the notes after them.", "structure": {"cell": {"a": 8.03, "c": 20.145}, "sites": [["Cs", "2b", 0, 0, 0.25], ["Cs", "4f", "1/3", "2/3", 0.0734], ["Cr", "4f", "1/3", "2/3", 0.6615], ["I", "6h", 0.5089, 0.0178, 0.25], ["I", "12k", 0.1713, 0.3426, 0.5882]], "relaxed_in": "r²SCAN+U+rVV10 (U = 1 eV on Cr)", "starting_structure": "a measured one from the Crystallography Open Database"}, "values": {"neel_temperature_K": null}, "ground_state": {"method": "r²SCAN+U+rVV10", "program": "dft", "energy_above_hull_meV_per_atom": 0, "magnetic_order": "antiferromagnetic"}, "notes_on_the_results": {"notes": ["The fit is too poor for any of the figures below to be given as a value. Such a misfit comes from couplings of more than two spins, from orbitals that are filled differently in different orders, or from longer couplings than could be fitted.", "They are fitted to E = −Σ J e·e over pairs of unit vectors, so a positive J favours parallel spins. There are 2 couplings, out to 8.0 Å, which take in those of longer bonds. The fit misses the energies by 1.7 meV per spin, where those energies span 8.3 meV per spin. The spins are Cr 3.0 μB, by the orders' net moments.", "The chief couplings in meV, each with the first atom's number of such neighbours and how their spins lie: Cr–Cr +5.02 (1 at 3.56 Å, parallel), −1.16 (3 at 7.99 Å, 67% opposed).", "All of one atom's couplings add up to: Cr +6.18 meV. In such a sum each counts as positive where it favours this order. In the model, parallel spins lie 2.3 meV per spin above this order, with the structure held.", "Cooled in UppASD, the model ends in another collinear order, 1.2 meV per spin below this order. That gain is 27.3% of the cooled state's energy. In that state the Cr–Cr pairs at 7.99 Å that are parallel in this order have a mean cosine of −1.00. The gain is under twice what the fit misses its own energies by, so it doesn't show which state is really lower.", "In a classical Monte Carlo (UppASD) the cooled state orders at 16 K, against 33 K in mean field. That state isn't the collinear order that was calculated. The Curie–Weiss temperature is +6.0 K for these classical spins.", "The remaining notes are on the crystal's structure and ground state.", "The ground state's band edges weren't searched for again with spin–orbit coupling, so its gap with that may be too wide."]}, "run_times": {"this_property": ["r²SCAN+U+rVV10 single point, 7 runs (spin-polarised): from 20 s (28 atoms, 18 k-points) to 36 s (56 atoms, 6 k-points) on 16 vCPUs (AMD EPYC), summing to 3.2 min.", "UppASD, classical Heisenberg Monte Carlo temperature scan with the model's ground state (8 spins and 16 couplings per cell, supercells of some thousands of spins): 33 s on 16 vCPUs (AMD EPYC).", "Together these used 61 vCPU-minutes."]}}